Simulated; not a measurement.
{"formula": "Ti3Ir2Ga", "space_group": "P4/mmm", "property": "electric field gradients and quadrupole couplings", "method": {"name": "r²SCAN", "program": "dft", "known_error": "These runs use the DFT code's usual PAW data, as the ground state did."}, "notes": ["The gradients are for atoms at rest. Vzz is the tensor's principal value of largest size. A coupling is the size of eQVzz/h, for the isotope's tabulated quadrupole moment Q (Stone, IAEA, INDC(NDS)-0833, 2021). A site's number counts its element's sites in the structure's order.", "Spin–orbit coupling is left out, which can move the gradients at and beside Ir. In our tests it moved some heavy elements' by next to nothing, and Bi's in Bi₂Se₃ by over half.", "The gradients are those of the magnetic state, whose order, uneven filling of the orbitals or slight distortion can give a site a gradient or an asymmetry that the structure's symmetry forbids. Where it makes a site's atoms differ, the largest is given. An NQR line leaves out the hyperfine field of that order, which would split it.", "The remaining notes are on the crystal's structure and ground state.", "r²SCAN can give a metal moments that are too large, or that the real one lacks, and can choose the wrong order."], "caution": "Some of these results are doubtful; see the notes after them.", "structure": {"cell": {"a": 2.897, "c": 10.994}, "sites": [["Ti", "1a", 0, 0, 0], ["Ti", "2g", 0, 0, 0.3171], ["Ir", "2h", 0.5, 0.5, 0.1523], ["Ga", "1d", 0.5, 0.5, 0.5]], "relaxed_in": "r²SCAN", "starting_structure": "a calculated one from the Alexandria database"}, "values": {"sites": {"Ti1": {"Vzz_1e21_V_per_m2": 0.79, "asymmetry": 0.0, "isotope": "49Ti", "quadrupole_coupling_size_MHz": 4.7, "highest_NQR_line_MHz": 1.01}, "Ti2": {"Vzz_1e21_V_per_m2": 0.46, "asymmetry": 0.0, "isotope": "49Ti", "quadrupole_coupling_size_MHz": 2.77, "highest_NQR_line_MHz": 0.594}, "Ir": {"Vzz_1e21_V_per_m2": 7.2, "asymmetry": 0.0, "Vzz_axis": "along c", "isotope": "191Ir", "quadrupole_coupling_size_MHz": 142, "highest_NQR_line_MHz": 71.0}, "Ga": {"Vzz_1e21_V_per_m2": -9.21, "asymmetry": 0.0, "isotope": "69Ga", "quadrupole_coupling_size_MHz": 38.1, "highest_NQR_line_MHz": 19.0}}}, "ground_state": {"method": "r²SCAN", "program": "dft", "energy_above_hull_meV_per_atom": 40, "magnetic_order": "antiferromagnetic", "kind_of_order_is_decided_in_this_method": false}, "notes_on_the_results": {"notes": ["By Löwdin's projections in the DFT code, Ir's d orbitals hold 7.97 electrons, and dxy + dx²−y² − (dxz + dyz)/2 − dz² is −0.05, with z along the axis of Vzz. These counts move charge from anions to cations, so they compare only between sites with like neighbours, and to about 0.03 electron. A positive imbalance makes Vzz more positive, but uneven p orbitals, which aren't counted, often outweigh it.", "The gradient at Ir is less sure than the known error says.", "At Ti1, Ti2 and Ga, a coarser mesh of k-points may change the gradient by up to a quarter, or by 0.04 × 10²¹ V/m² where it is small.", "The remaining notes are on the crystal's structure and ground state.", "The magnetic order is undecided, since the lowest states are too close to rank with confidence."]}, "run_times": {"this_property": ["r²SCAN single point with electric field gradients (12 atoms, 968 k-points, spin-polarised): 3.0 min on 4 vCPUs (Intel Xeon).", "r²SCAN single point with electric field gradients on a coarser k-mesh as a check (12 atoms, 576 k-points, spin-polarised): 85 s on 4 vCPUs (Intel Xeon).", "r²SCAN single point (12 atoms, 576 k-points, spin-polarised): 29 s on 16 vCPUs (AMD EPYC).", "Together these used 26 vCPU-minutes."]}}